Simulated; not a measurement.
{"formula": "Na2YSbSe4", "space_group": "P2/m", "property": "relaxed structure and formation energy", "method": {"name": "r²SCAN+rVV10", "program": "dft"}, "notes": ["A learned potential took the relaxation's first steps, and DFT finished it. No distortion of lower symmetry was looked for, except any that an order of spins or orbitals brings, so the crystal may be unstable against one.", "The values with spin–orbit coupling rest on a further run, with no atom moved. All the others leave it out.", "The hull is built from a list of measured and predicted phases of these elements, in the same method. Most of those were relaxed by a learned potential and then loosely by DFT, which in a few left the potential's cell as it was.", "In our tests the cohesive energies of 22 transition metals missed by 0.4 eV per atom on average, and a compound carries its elements' errors in proportion.", "A label such as Na1 counts that element's sites, in the structure's order.", "The formation energy is relative to bcc Na, hcp Y (ferromagnetic in r²SCAN+rVV10, unlike the real metal; the moments lower that metal by about 40 meV per Y atom), rhombohedral Sb and trigonal Se.", "Our list of phases has no other structure of this formula, so none was compared.", "The gap in r²SCAN+rVV10 is typically 20 to 30% too narrow, by our tests."], "structure": {"cell": {"a": 7.165, "b": 4.105, "c": 7.27, "beta": 108.95}, "sites": [["Na", "1a", 0, 0, 0], ["Na", "1e", 0.5, 0.5, 0], ["Y", "1f", 0, 0.5, 0.5], ["Sb", "1g", 0.5, 0, 0.5], ["Se", "2m", 0.244, 0, 0.7328], ["Se", "2n", 0.2537, 0.5, 0.2652]], "relaxed_in": "r²SCAN+rVV10", "before_relaxation": {"source": "a calculated one from the Alexandria database", "space_group": "P2/m", "cell": {"a": 7.236, "b": 4.152, "c": 7.416, "beta": 108.83}, "sites": [["Na", "1a", 0, 0, 0], ["Na", "1e", 0.5, 0.5, 0], ["Y", "1f", 0, 0.5, 0.5], ["Sb", "1g", 0.5, 0, 0.5], ["Se", "2m", 0.2428, 0, 0.7289], ["Se", "2n", 0.2546, 0.5, 0.2691]]}}, "values": {"formation_energy_eV_per_atom": -1.361, "energy_above_hull_meV_per_atom": 12, "cohesive_energy_eV_per_atom": 3.89, "band_gap_eV": 1.45, "gap_is_direct": false, "least_direct_gap_eV": 1.66, "density_g_per_cm3": 4.7, "volume_Å3_per_atom": 25.28, "magnetic_order": "none", "formation_energy_with_spin_orbit_eV_per_atom": -1.356, "band_gap_with_spin_orbit_eV": 1.4, "least_direct_gap_with_spin_orbit_eV": 1.59, "dimensions_of_bonding": 3, "is_polar": false, "nearest_neighbours_Å": {"Sb–Se": 2.87, "Y–Se": 2.87, "Na–Se": 2.99}, "neighbours": {"Na1": "6 Se (4 at 2.99 and 2 at 3.01 Å) [NaSe₆ octahedron, angles 87 to 93°]", "Na2": "6 Se at 3.01 Å [NaSe₆ octahedron, angles 86 to 94°]", "Y": "6 Se at 2.87 Å [YSe₆ octahedron]", "Sb": "6 Se (2 at 2.87 and 4 at 2.88 Å) [SbSe₆ octahedron]", "Se1": "2 Y at 2.87 Å, 1 Sb at 2.87 Å and 3 Na at 3.01 Å", "Se2": "1 Y at 2.87 Å, 2 Sb at 2.88 Å and 3 Na (2 at 2.99 and 1 at 3.01 Å)"}, "lowest_mixture_of_other_formulas": [{"formula": "NaSbSe2", "space_group": "C2/c", "share_of_atoms": 0.5, "formation_energy_eV_per_atom": -0.751, "structure_is_by_analogy": true}, {"formula": "NaYSe2", "space_group": "R-3m", "share_of_atoms": 0.5, "formation_energy_eV_per_atom": -1.995, "structure_is_from": "the Materials Project"}], "energy_above_that_mixture_meV_per_atom": 12}, "notes_on_the_results": {"notes": ["Through its 6 Se, Na1 shares edges with 6 Na, 4 Y and 2 Sb, and corners with 6 Sb. Through its 6 Se, Na2 shares edges with 6 Na, 2 Y and 4 Sb, and corners with 6 Y. Through its 6 Se, Y shares edges with 6 Na, 2 Y and 4 Sb, and corners with 6 Na. Through its 6 Se, Sb shares edges with 6 Na, 4 Y and 2 Sb, and corners with 6 Na.", "No moments survive from a start with parallel spins.", "The band gap is indirect, from the zone-boundary point k = (0, 0.5, 0) to the zone-boundary point k = (0.5, 0, 0). The least direct gap lies at the zone-boundary point k = (0.5, 0, 0). Here k is in the reciprocal axes of the conventional cell."], "on_the_method": {"known_error": "On compounds with a large volume per atom in our tests, it missed measured formation enthalpies by 0.06 eV per atom and volumes by 1.7% on average. Its competing phases and elements may have used any of our builds. Put on one zero, their energies agreed within 0.13 meV per atom in nine of ten, but about one magnetic run in fifty ended in another state."}}, "run_times": {"relaxation_and_ground_state": ["The learned potential PET-MAD, first guess at the structure, which DFT may not use (8 atoms): 11 s on 4 vCPUs (Intel Xeon).", "r²SCAN+rVV10 single point, 3 runs (8 atoms): from 6 s (32 k-points) to 28 s (200 k-points) on 4 vCPUs (Intel Xeon), summing to 56 s.", "r²SCAN+rVV10 relaxation (8 atoms, 50 k-points, 5 steps): 25 s on 4 vCPUs (Intel Xeon).", "r²SCAN+rVV10 single point with band energies (8 atoms, 54 k-points, bands at 114 k-points): 6 s on 16 vCPUs (AMD EPYC).", "r²SCAN+rVV10 single point with band energies, 2 runs (8 atoms, 54 k-points): 20 s (bands at 37 k-points) and 22 s (bands at 22 k-points) on 4 vCPUs (Intel Xeon).", "r²SCAN+rVV10+SOC single point with band energies (8 atoms, 32 k-points, bands at 13 k-points): 5 s on 16 vCPUs (AMD EPYC).", "Together these used 12 vCPU-minutes."]}}